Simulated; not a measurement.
{"formula": "Y2CoGa", "space_group": "P2_1/m", "property": "magnetic moments under pressure", "method": {"name": "r²SCAN, from cells of slightly less and more volume with the shape and atoms relaxed, at 0 K", "program": "dft", "known_error": "In our tests of r²SCAN on three strongly magnetic metals, the net moment's fall with pressure was within 12% of the measured one in two of them, but three times too small in YFe₂, and in 29 crystals whose d ln m/d ln V was 1 or more, another meta-GGA found no magnetic order in half, and typically differed by a factor of two in the rest."}, "notes": ["The remaining notes are on the crystal's structure and ground state.", "r²SCAN puts the magnetic metals Cr, Fe and Co too low in energy beside many of their compounds, so one that has been made can seem unstable, most of all where that element is among its competing phases.", "r²SCAN can give a metal moments that are too large, or that the real one lacks, and can choose the wrong order."], "values": {"log_moment_slope_with_log_volume": 2.29, "hydrostatic_bulk_modulus_GPa": 63.9}, "structure": {"cell": {"a": 5.969, "b": 3.744, "c": 8.479, "beta": 109.87}, "sites": [["Y", "2e", 0.2008, 0.25, 0.4111], ["Y", "2e", 0.7324, 0.25, 0.9418], ["Co", "2e", 0.1241, 0.25, 0.7892], ["Ga", "2e", 0.653, 0.25, 0.2844]], "relaxed_in": "r²SCAN", "starting_structure": "a calculated one from the Alexandria database"}, "ground_state": {"method": "r²SCAN", "program": "dft", "energy_above_hull_meV_per_atom": 113, "magnetic_order": "antiferromagnetic"}, "notes_on_the_results": {"notes": ["With 2% less and more volume (steps of 0.02 in ln V), and the shape and atoms relaxed, in the same magnetic order, the pressure changes by +1.33 and −1.22 GPa, which is a bulk modulus of 63.9 GPa. Each 1% of volume changes a by 0.30%, b by 0.35% and c by 0.33%, and the angles too.", "The integral of the spin density's size, which is 0.57 μB per atom, changes by −4.65% when squeezed and by +4.51% when stretched, so d ln m/d ln V is 2.29."]}, "run_times": {"this_property": ["r²SCAN relaxation in a fixed cell, 9 runs (16 atoms, 270 k-points, spin-polarised): from 93 s (3 steps) to 4.1 min (4 steps) on 16 vCPUs, summing to 24 min."]}}